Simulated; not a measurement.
{"formula": "Ba3TaO6", "space_group": "C2/m", "property": "surface energy and work function", "of": {"face": "(0 0 1)", "terminations": ["half a plane of O, with Ba at 0.48 Å beneath it as cut", "half a plane of O, with Ba at 1.01 Å beneath it as cut"]}, "method": {"name": "r²SCAN on a slab", "program": "dft", "known_error": "In our r²SCAN tests on four faces of Fe and Ni, work functions were 0.25 to 1.0 eV too low, and Fe's mean surface energy matched measurement; other magnets' are untested."}, "notes": ["The slab was started in the crystal's magnetic order, and no other was tried at the face.", "The surface stress is rough: in our test on one face of a metal, it went from 0.8 to 1.9 N/m with the mesh and the thickness.", "The cut leaves half of one plane on each side, and a face that ends in a whole plane can have very different values.", "The cut breaks 15.3 Ba–O (2.59 to 3.19 Å) and 1.5 Ta–O (2.01 Å) bonds per nm², for the two new faces together.", "The slab's two sides differ, so its energy and stress are their means, and any pair of numbers is in the order of the terminations.", "The slab is bare and stoichiometric. A learned potential (PET-OMat) chose its cut and starting positions, from which r²SCAN relaxed it, with its middle held. A reconstruction may have been missed, and no other thickness was tried.", "The values leave out spin–orbit coupling.", "The remaining notes are on the crystal's structure and ground state.", "r²SCAN can give a metal moments that are too large, or that the real one lacks, and can choose the wrong order."], "caution": "Some of these results are doubtful; see the notes after them.", "values": {"mean_surface_energy_J_per_m2": 0.62, "work_function_eV": [4.25, 3.05], "mean_tensile_surface_stress_averaged_over_directions_N_per_m": 1.2, "outer_atoms_move_out_from_slab_middle_A": [{"O": -0.39}, {"O": -0.26}]}, "structure": {"cell": {"a": 10.619, "b": 6.17, "c": 6.361, "beta": 122.88}, "sites": [["Ba", "2a", 0, 0, 0], ["Ba", "4i", 0.2412, 0, 0.7218], ["Ta", "2d", 0, 0.5, 0.5], ["O", "4i", 0.2928, 0, 0.1888], ["O", "8j", 0.064, 0.2738, 0.3538]], "relaxed_in": "r²SCAN", "starting_structure": "a calculated one from the Alexandria database", "slab": {"atoms": 40, "thickness_A": 10.7, "surface_cell": {"a": 6.14, "b": 10.67, "gamma": 90.3}}}, "ground_state": {"method": "r²SCAN", "program": "dft", "energy_above_hull_meV_per_atom": 104, "magnetic_order": "ferromagnetic", "kind_of_order_is_decided_in_this_method": false}, "notes_on_the_results": {"notes": ["Relaxing moves O atoms by up to 1.1 Å, so the values are of a face that has rearranged, and may no longer end as it was cut.", "Relaxed in a learned potential, the crystal itself gains a little by distorting, which may have lowered this surface energy by up to 0.04 J/m².", "The slab has a gap of 0.16 eV, at whose middle the Fermi level is taken.", "The remaining notes are on the crystal's structure and ground state.", "The magnetic order is undecided, since the lowest states are too close to rank with confidence.", "The crystal's carriers and moments are those of holes in its anions' p bands. A functional without exact exchange spreads such holes too far, and so can a hybrid on the same symmetric structure. A real crystal would probably trap them, on single anions or in bonds between two, and not be a magnetic metal."]}, "run_times": {"this_property": ["The learned potential PET-OMat, first guess at the structure, which DFT may not use (10 atoms): 10 s on 4 vCPUs (AMD EPYC).", "The learned potential PET-OMat, screening and relaxations of candidate slabs, 4 runs (at most 96 atoms): from 2.0 min (1 face) to 7.7 min (13 faces) on 16 vCPUs, summing to 14 min.", "r²SCAN relaxation in a fixed cell, 5 runs (spin-polarised, cell with vacuum): from 2.2 min (40 atoms, 30 k-points, 8 steps) to 5.9 min (40 atoms, 24 k-points, 12 steps) on 16 vCPUs (AMD EPYC), summing to 17 min.", "r²SCAN single point, 6 runs: from 73 s (40 atoms, 63 k-points, cell with vacuum) to 4.7 min (40 atoms, 54 k-points, spin-polarised, cell with vacuum) on 16 vCPUs (AMD EPYC), summing to 16 min.", "r²SCAN single point, 2 runs (10 atoms, 1,323 k-points): 1.9 min and 5.5 min (spin-polarised) on 4 vCPUs (Intel Xeon Platinum 8488C).", "r²SCAN single point with band energies, 2 runs (40 atoms, cell with vacuum): 87 s (63 k-points, bands at 20 k-points) and 4.8 min (54 k-points, bands at 17 k-points, spin-polarised) on 16 vCPUs (AMD EPYC).", "Together these used 15 vCPU-hours.", "These runs were for 4 cuts of its faces together."]}}